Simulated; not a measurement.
{"formula": "Ag1.5Cu0.5ZnSiS4", "space_group": "Pc", "property": "random alloy", "of": {"alloy": "(Ag1-xCux)2ZnSiS4", "x": 0.25}, "method": {"name": "r²SCAN on a special quasirandom cell of 128 atoms, at 0 K and without the entropy of mixing; the gap is HSE06's without spin–orbit coupling, self-consistent on one k-point, plus what a dense mesh adds in the end members, and with degenerate band edges averaged", "program": "The DFT code, and icet 4.0 for the arrangement", "known_error": "In our tests on 80 compounds of Cu or Ag, HSE06 missed the measured gap by 0.35 eV on average, and was usually too narrow; in 15 alloys, mostly of tetrahedral semiconductors, its bowing was 0.2 eV off on average."}, "notes": ["The distances are means over each shared site's 4 nearest atoms.", "Cu is spread evenly over 2 kinds of site, though real atoms may prefer one.", "The formation energy is relative to fcc Ag, fcc Cu, hcp Zn, diamond Si and orthorhombic S₈.", "Coordinates of k are in the reciprocal axes of the conventional cell."], "values": {"band_gap_eV": 2.92, "band_gap_with_spin_orbit_eV": 2.91, "gap_type": "indirect", "valence_top_at": "zone-boundary point k = (0, 0.5, 0)", "conduction_bottom_at": "Γ", "least_direct_gap_eV": 3.03, "bowing_at_this_x_eV": 0.41, "end_members_gaps_in_this_structure_eV": {"Ag2ZnSiS4": 2.96, "Cu2ZnSiS4": 3.06}, "mixing_energy_meV_per_atom": 8.8, "interaction_parameter_eV_per_shared_site": 0.188, "formation_energy_eV_per_atom": -0.622, "density_g_per_cm3": 4.3, "volume_Å3_per_atom": 20.07, "volume_above_vegards_law_percent": -0.1, "mean_nearest_neighbour_distances_Å": {"Ag–S": 2.54, "Cu–S": 2.34}}, "structure": {"cell": {"a": 6.341, "b": 6.52, "c": 9.998, "beta": 129.03}, "sites": [[{"Ag": 0.75, "Cu": 0.25}, "2a", 0, 0.1541, 0], [{"Ag": 0.75, "Cu": 0.25}, "2a", 0.2395, 0.3236, 0.7508], ["Zn", "2a", 0.7437, 0.3169, 0.2445], ["Si", "2a", 0.4997, 0.1812, 0.4973], ["S", "2a", 0.1544, 0.1927, 0.4888], ["S", "2a", 0.401, 0.319, 0.2705], ["S", "2a", 0.6161, 0.1295, 0.006], ["S", "2a", 0.8283, 0.338, 0.7246]], "relaxed_in": "r²SCAN", "starting_structure": "one between the relaxed Ag2ZnSiS4 and Cu2ZnSiS4, both begun in the structure of Ag2ZnSiS4, which is a calculated one from the Materials Project"}, "ground_state": {"method": "r²SCAN", "program": "dft", "energy_above_hull_meV_per_atom": 9}, "notes_on_the_results": {"notes": ["The bowing is of the gap from zone-boundary point k = (0, 0.5, 0) to Γ, which is 2.96 eV in Ag2ZnSiS4 and 3.13 in Cu2ZnSiS4.", "The structure is the supercell's average, in Ag2ZnSiS4's symmetry, and the atoms lie up to 0.25 Å from its sites. A learned potential took the relaxation's first steps, and DFT finished it."]}, "run_times": {"this_property": ["r²SCAN single point (16 atoms, 36 k-points, spin-polarised): 26 s on 4 vCPUs (AMD EPYC).", "r²SCAN single point (16 atoms, 120 k-points): 10 s on 16 vCPUs (AMD EPYC).", "r²SCAN relaxation (16 atoms, 36 k-points, 4 steps): 7 s on 16 vCPUs (AMD EPYC).", "r²SCAN single point with band energies (16 atoms, 36 k-points, bands at 74 k-points): 14 s on 16 vCPUs (AMD EPYC).", "r²SCAN single point with band energies (16 atoms, 36 k-points, bands at 10 k-points): 20 s on 4 vCPUs (AMD EPYC).", "The learned potential PET-MAD, first guess at the structure, which DFT may not use (16 atoms): 14 s on 4 vCPUs (AMD EPYC).", "r²SCAN single point, 4 runs (16 atoms): from 23 s (36 k-points, spin-polarised) to 35 s (64 k-points) on 4 vCPUs (AMD EPYC), summing to 2.0 min.", "r²SCAN single point (16 atoms, 150 k-points): 13 s on 16 vCPUs (AMD EPYC).", "r²SCAN relaxation, 2 runs (4 steps): 9 s (16 atoms, 36 k-points) and 2.5 min (128 atoms, 2×2×2 k-mesh) on 16 vCPUs (AMD EPYC).", "r²SCAN relaxation (16 atoms, 24 k-points, 5 steps): 21 s on 4 vCPUs (AMD EPYC).", "r²SCAN single point with band energies, 2 runs: 17 s (16 atoms, 36 k-points, bands at 96 k-points) and 64 s (128 atoms, 1 k-point, bands at 4 k-points) on 16 vCPUs (AMD EPYC).", "r²SCAN single point with band energies, 3 runs (16 atoms): from 12 s (8 k-points, bands at 3 k-points) to 16 s (36 k-points, bands at 5 k-points) on 4 vCPUs (AMD EPYC), summing to 42 s.", "The learned potential PET-MAD, relaxations of the shaken end members, with the choice of their supercell (128 atoms): 56 s on 4 vCPUs (AMD EPYC).", "HSE06 single point with band energies, 4 runs (16 atoms, bands at 3 k-points): from 30 s (36 k-points) to 34 s (8 k-points) on 16 vCPUs (AMD EPYC), summing to 2.1 min.", "icet and the learned potential PET-MAD, search for a special quasirandom structure, and its relaxation to start DFT from (128 atoms): 1.9 min on 4 vCPUs (AMD EPYC).", "r²SCAN+SOC single point with band energies, 2 runs (16 atoms, 8 k-points, bands at 3 k-points): 35 to 40 s each on 4 vCPUs (AMD EPYC).", "HSE06 single point with unfolded bands (128 atoms, 1 k-point, bands at 3 k-points): 39 min on 32 vCPUs (AMD EPYC).", "Together these used 23 vCPU-hours.", "Its runs, timed or not, include those on its pure end members."]}}